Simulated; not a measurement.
{"formula": "C10H16Cl4N6Pd", "space_group": "P-1", "property": "refractive index and optical absorption", "method": {"name": "r²SCAN+rVV10 by independent particles, moved to HSE06's gap, without excitons, local fields, phonons or spin–orbit coupling", "program": "dft", "known_error": "In our tests on three crystals of molecules or rare-gas atoms the refractive index was 6 to 9% too high, partly because their relaxed cells are denser than the measured ones."}, "notes": ["The onsets rest on HSE06's gap, which is too narrow in such crystals, and leave out excitons, which lower a real edge and so take back much of that error, or reverse it. In our two tests, that gap lay 0.3 and 0.4 eV above the measured edge of absorption.", "Coordinates of k are in the reciprocal axes of the conventional cell."], "caution": "Some of these results are doubtful; see the notes after them.", "structure": {"cell": {"a": 6.794, "b": 7.839, "c": 7.812, "alpha": 101.6, "beta": 104.5, "gamma": 92.65}, "sites": [["Pd", "1a", 0, 0, 0], ["C", "2i", 0.2472, 0.2912, 0.4994], ["C", "2i", 0.2551, 0.4384, 0.6338], ["C", "2i", 0.3923, 0.7197, 0.3986], ["C", "2i", 0.4208, 0.2113, 0.4791], ["C", "2i", 0.4447, 0.5088, 0.7521], ["N", "2i", 0.2123, 0.7811, 0.4042], ["N", "2i", 0.3885, 0.5756, 0.2664], ["N", "2i", 0.474, 0.6531, 0.8835], ["H", "2i", 0.0937, 0.7565, 0.2912], ["H", "2i", 0.101, 0.2363, 0.4058], ["H", "2i", 0.1209, 0.5023, 0.6489], ["H", "2i", 0.2114, 0.8872, 0.5018], ["H", "2i", 0.2503, 0.5202, 0.1821], ["H", "2i", 0.3569, 0.7273, 0.8882], ["H", "2i", 0.3842, 0.2895, 0.0468], ["H", "2i", 0.4149, 0.0988, 0.3713], ["Cl", "2i", 0.0093, 0.7006, 0.9582], ["Cl", "2i", 0.2153, 0.0157, 0.8149]], "relaxed_in": "r²SCAN+rVV10", "starting_structure": "a measured one from the Crystallography Open Database"}, "values": {"refractive_index_at_long_wavelengths": 1.86, "electronic_permittivity": 3.45, "refractive_index_at_589_nm": 1.93, "refractive_index_at_589_nm_by_polarisation": {"at 29° from c": 1.74, "at 36° from a": 1.91, "at 48° from b": 2.12}, "birefringence_at_long_wavelengths": 0.329, "birefringence_at_589_nm": 0.383, "abbe_number": null, "onset_of_direct_absorption_at_1_per_μm_eV": 2.56, "onset_above_band_gap_eV": 0.17, "onset_of_direct_absorption_at_10_per_μm_eV": 4.01, "direct_absorption_at_589_nm_per_μm": 0, "efficiency_of_an_ideal_solar_cell_0.5_μm_thick_by_direct_absorption_percent": 6.5}, "ground_state": {"method": "r²SCAN+rVV10", "program": "dft", "energy_above_hull_meV_per_atom": 160, "magnetic_order": "none"}, "notes_on_the_results": {"notes": ["Every transition is moved up by 0.95 eV, which makes the least direct gap 2.48 eV, as in HSE06. The band gap in HSE06 is 2.38 eV, and without phonons nothing is absorbed between the two.", "The transition across r²SCAN+rVV10's least direct gap, at the zone-boundary point k = (0, 0, 0.5), is forbidden or nearly so: its Kane energy 2|p|²/m is under 0.01 eV. The first transition at that point whose mean Kane energy is 1 eV or more lies 2.37 eV higher.", "Some polarisation reaches 1 per μm at 2.52 eV, but from 3.67 to 3.84 eV none does, and only at 4.51 eV do they all. The first polarisation lies at 37° from a and the last at 52° from a, 84° apart. In between, the strongest absorption falls back to 0.01 per μm, at 3.80 eV.", "Up to 9 eV, the mean ε₂, smoothed by 0.1 eV, has 5 peaks, of which the lowest in energy and the most prominent are 0.16 at 3.5 eV, 4.0 at 4.7 eV, 4.3 at 5.5 eV and 4.2 at 7.2 eV.", "The mean index rises by 0.0950 from 656 to 486 nm, for an Abbe number of 9.8, which doesn't count, since the crystal absorbs at or near those wavelengths.", "Sunlight (AM1.5G) offers 7.7 mA/cm² above the band gap of 2.38 eV, of which a film 500 nm thick on a mirror, with no reflection at its front, absorbs 3.4 by direct transitions. With only the radiative loss of a perfect absorber with that gap, a film's efficiency would be 6.5%.", "A weaker band lies below the main absorption, and the onset at 1 per μm may be either's.", "The remaining notes are on the crystal's structure and ground state.", "In our tests on crystals of molecules, so narrow a gap in r²SCAN+rVV10 was typically 25 to 40% narrower than HSE06's."]}, "run_times": {"this_property": ["HSE06 single point with band energies (37 atoms, 48 k-points, bands at 5 k-points): 44 s on 32 vCPUs (Intel Xeon).", "r²SCAN+rVV10 single point with independent-particle optics (37 atoms, 48 k-points, 164 bands, k·p interpolation between the k-points): 34 s on 16 vCPUs (AMD EPYC).", "r²SCAN+rVV10 single point with independent-particle optics (37 atoms, 48 k-points, 1 k-point for the optics, 54 empty bands): 26 s on 16 vCPUs (AMD EPYC).", "Together these used 39 vCPU-minutes."]}}